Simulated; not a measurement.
{"formula": "CaAuSb", "space_group": "P6_3/mmc", "property": "Bader charges", "method": {"name": "r²SCAN, with Bader's analysis of the density", "program": "our DFT code", "known_error": "In our tests on over 100 crystals, our DFT code's and VASP's mean charges of an element differed by 0.01 e in the median, and by about 0.3 e at most, in perchlorates, where our DFT code's match a calculation with all the electrons."}, "notes": ["A Bader charge is not an oxidation state: in a salt it's usually smaller, and in an alloy it also counts how the atoms share the space.", "Our own script averages the atoms' charges, and gives any maximum of the density on a bond between two like atoms of a non-metal or metalloid to those atoms.", "Electrons between the atoms, as in an electride, count as an atom's unless the density has a maximum there.", "The values leave out spin–orbit coupling.", "The remaining notes are on the crystal's structure and ground state.", "A real form can lie above another if it is made at high pressure or temperature. DFT can also misrank two forms, as r²SCAN puts rutile above anatase, and hcp Co above bcc."], "caution": "The crystal's structure or ground state is in some doubt; see the notes after the results.", "values": {"mean_charges_e": {"Ca": 1.47, "Au": -0.93, "Sb": -0.55}, "mean_basin_volumes_Å3": {"Ca": 14.7, "Au": 29.4, "Sb": 32.7}}, "structure": {"cell": {"a": 4.651, "c": 8.211}, "sites": [["Ca", "2a", 0, 0, 0], ["Au", "2c", "1/3", "2/3", 0.25], ["Sb", "2d", "1/3", "2/3", 0.75]], "relaxed_in": "r²SCAN", "starting_structure": "a measured one from the Crystallography Open Database"}, "ground_state": {"method": "r²SCAN", "program": "our DFT code", "energy_above_hull_meV_per_atom": 6, "magnetic_order": "none"}, "notes_on_the_results": {"notes": ["The remaining notes are on the crystal's structure and ground state.", "Its volume ends 7% larger than in the measured structure from which it began, which is beyond the usual error.", "The crystal lies 6 meV per atom above another structure of this formula, one from OQMD in space group P6_3mc."]}, "run_times": {"this_property": ["Our DFT code, r²SCAN single point with Bader charges (6 atoms, 726 k-points): 22 s on 4 vCPUs (AMD EPYC)."]}}